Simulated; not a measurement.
{"formula": "KOs2O6", "space_group": "Fd-3m", "property": "vacancy", "of": {"defect": "Os vacancy", "charge": 0}, "method": {"name": "r²SCAN supercell, relaxed in a fixed cell", "program": "dft", "known_error": "In 25 pure metals the vacancy's energy was 0.3 eV from the measured one on average and up to 1.1 eV off; no alloy or metallic compound was checked, and of magnetic compounds only two oxides, whose O vacancies were 0.3 and 0.9 eV too high."}, "notes": ["The values leave out spin–orbit coupling.", "The remaining notes are on the crystal's structure and ground state.", "A real form can lie above another if it is made at high pressure or temperature. DFT can also misrank two forms, as r²SCAN puts rutile above anatase, and hcp Co above bcc.", "Without a U, r²SCAN can turn an insulating oxide or halide with moments into a metal.", "The magnetic orders were compared without spin–orbit coupling, which is strong on Os, and can change which is lowest.", "r²SCAN can give a metal moments that are too large, or that the real one lacks, and can choose the wrong order."], "caution": "The crystal's structure or ground state is in some doubt; see the notes after the results.", "values": {"formation_energy_with_its_atom_put_in_its_element_eV": null, "element_as": null, "change_of_net_moment_muB": null}, "structure": {"origin_choice": 2, "cell": {"a": 10.088}, "sites": [["K", "8a", 0.125, 0.125, 0.125], ["Os", "16d", 0.5, 0.5, 0.5], ["O", "48f", 0.433, 0.125, 0.125]], "relaxed_in": "r²SCAN", "starting_structure": "a measured one from the Crystallography Open Database"}, "ground_state": {"method": "r²SCAN", "program": "dft", "energy_above_hull_meV_per_atom": 20, "magnetic_order": "antiferromagnetic"}, "notes_on_the_results": {"notes": ["Its energy isn't settled. Of the 35 atoms over 5.4 Å away, it moves 2 by more than the 0.5 Å that is allowed. The largest such move is K's 0.59 Å, so the supercell may be too small for it, or the crystal unstable. In a supercell of 72 atoms that repeats every 10.1 Å, the calculation gave 4.32 eV for the vacancy, against hcp Os (space group P6_3/mmc). The cell's net moment changed by 0.57 μB. A lone vacancy's energy in this crystal may be very different, so nothing here counts as a value. A learned potential (PET-OMat) gave DFT its first guess.", "The remaining notes are on the crystal's structure and ground state.", "The crystal lies 20 meV per atom above another structure of this formula, one from the Materials Project in space group P-1.", "In its magnetic order, a distortion shifts atoms by up to 0.09 Å, which is averaged out in the structure that is given.", "Spin–orbit coupling takes the ground state's density of states at the Fermi level from 0.25 to 0.33 per eV per atom."]}, "run_times": {"this_property": ["The learned potential PET-OMat, relaxations of a supercell with a vacancy (71 atoms, 1 defect position): 2.9 min on 16 vCPUs (AMD EPYC).", "r²SCAN relaxation in a fixed cell, 3 runs (16 k-points, spin-polarised): from 4.9 min (72 atoms, 12 steps) to 8.6 min (71 atoms, 15 steps) on 16 vCPUs (Intel Xeon), summing to 21 min.", "r²SCAN single point, 5 runs (spin-polarised): from 13 s (36 atoms, 32 k-points) to 6.2 min (71 atoms, 147 k-points) on 16 vCPUs, summing to 14 min.", "Together these used 10 vCPU-hours.", "Its runs, timed or not, include those on the perfect crystal, but not any shared ones behind its element's energy."]}}